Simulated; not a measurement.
{"formula": "Ag2Mg(CO3)2", "space_group": "C2/m", "property": "refractive index and optical absorption", "method": {"name": "r²SCAN by independent particles, moved to HSE06's gap, without excitons, local fields, phonons or spin–orbit coupling", "program": "dft", "known_error": "In our tests on 54 crystals with direct gaps over 1.2 eV, it missed the refractive index measured below the gap by 3% on average, while Abbe numbers were about a quarter too high, and absorption near the edge was often only half the measured."}, "notes": ["Local fields, which are strong in a molecule or a molecular ion, would lower the index most along its bonds, and can halve the birefringence, though they hardly changed a carbonate's.", "The onsets share the error of HSE06's gap. In our tests on 80 compounds of Cu or Ag, HSE06 missed the measured gap by 0.35 eV on average, and was usually too narrow.", "The remaining notes are on the crystal's structure and ground state.", "r²SCAN puts Cu's and Ag's filled d levels too high, so such a compound's gap is typically 0.8 to 1.5 eV too narrow, and can close."], "values": {"refractive_index_at_long_wavelengths": 1.79, "electronic_permittivity": 3.21, "refractive_index_at_589_nm": 1.82, "refractive_index_at_589_nm_by_polarisation": {"at 20° from c": 1.69, "along b": 1.87, "at 11° from a": 1.89}, "birefringence_at_long_wavelengths": 0.188, "birefringence_at_589_nm": 0.202, "abbe_number": 40, "onset_of_direct_absorption_at_1_per_μm_eV": 4.0, "onset_above_band_gap_eV": 0.97, "onset_of_direct_absorption_at_10_per_μm_eV": 6.22, "direct_absorption_at_589_nm_per_μm": 0, "efficiency_of_an_ideal_solar_cell_0.5_μm_thick_by_direct_absorption_percent": 0.3}, "structure": {"cell": {"a": 8.73, "b": 5.053, "c": 6.443, "beta": 120.96}, "sites": [["Ag", "4i", 0.1917, 0, 0.6352], ["Mg", "2a", 0, 0, 0], ["C", "4i", 0.4299, 0, 0.2218], ["O", "4i", 0.2756, 0, 0.1957], ["O", "8j", 0.0125, 0.2806, 0.2412]], "relaxed_in": "r²SCAN", "starting_structure": "a calculated one from the Alexandria database"}, "ground_state": {"method": "r²SCAN", "program": "dft", "energy_above_hull_meV_per_atom": 50, "magnetic_order": "none"}, "notes_on_the_results": {"notes": ["Every transition is moved up by 1.26 eV, which makes the least direct gap 3.40 eV, as in HSE06. The band gap in HSE06 is 3.03 eV, and without phonons nothing is absorbed between the two.", "The transition across r²SCAN's least direct gap, at Γ, is forbidden or nearly so: its Kane energy 2|p|²/m is under 0.01 eV. The first transition at that point whose mean Kane energy is 1 eV or more lies 2.96 eV higher.", "Direct absorption that is under 1 per μm, but can still matter in a thick piece, begins at the least direct gap of 3.40 eV.", "Some polarisation reaches 1 per μm at 3.80 eV, and at 4.82 eV all of them do, a spread of 1.02 eV. The first polarisation lies at 9° from a and the last at 20° from c, 70° apart.", "Up to 10 eV, the mean ε₂, smoothed by 0.1 eV, has a peak of 3.0 at 8.1 eV.", "Sunlight (AM1.5G) offers 1.7 mA/cm² above the band gap of 3.03 eV, of which a film 500 nm thick on a mirror, with no reflection at its front, absorbs 0.1 by direct transitions. With only the radiative loss of a perfect absorber with that gap, a film's efficiency would be 0.3%. With so indirect a gap a real film also absorbs with a phonon's help, as silicon does, and could be far more efficient."]}, "run_times": {"this_property": ["HSE06 single point with band energies (11 atoms, 84 k-points, bands at 5 k-points): 26 s on 16 vCPUs (AMD EPYC).", "r²SCAN single point with independent-particle optics, 2 runs (11 atoms, 144 k-points): 11 s (1 k-point for the optics, 16 empty bands) and 3.3 min (30 empty bands, k·p interpolation between the k-points) on 4 vCPUs (AMD EPYC).", "Together these used 21 vCPU-minutes."]}}